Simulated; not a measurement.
{"series": "Na through openings in monolayer 1H-MoTe₂", "what_changes": "the opening", "about": "These values are gathered from the members' own records, and the series may have further members that aren't given here. A pair of members is compared in the methods that have both. The methods disagree on it if two put it in opposite orders, each by more than any stated margin, and it's otherwise too close to tell if one is within that margin. Signs are counted likewise. A percentage is null where the mean size is within the margin. Agreement between methods doesn't show that they're right.", "quantities": [{"quantity": "the barrier for one neutral atom to pass through, from where it lands on the upper face (0 where it falls into the opening; a low one can hide a deep trap, as it leaves out the energy to get away), in eV", "methods_and_checks": ["Plane-wave PAW DFT in our DFT code, on a neutral, free-standing sheet. r²SCAN+rVV10 (in TaS₂ and NbS₂, rev-vdW-DF2) relaxed the minima and paths, which the learned potential PET-MAD-S 1.6 proposed, and the other functionals are single points at its structures. The barriers are unchecked, as we found no measured one for a metal's passage through a known opening. Against related measurements, mostly on supported sheets or bulk crystals, r²SCAN+rVV10 missed two of our marks. Taking a top under the free atom's energy plus 0.3 eV as passable, it gave 4 of 5 reported outcomes (3 of them inferred with DFT's help), but not the only one that was blocked, Au at bilayer silica. For K on graphene it gave a binding 46% (0.46 eV) stronger, and a height just over 7% lower, than those on graphite, against marks of 25% and 7%. It met our marks on 6 bond lengths in graphene's holes (1.2% off on average; 4 are EXAFS fits of N-doped carbon powders) and on adatoms' sites and magnetism (5 of 6 right, but not Co's site). The search can miss a lower path or minimum. A second one, with other random starts and twice the effort, moved 5 of 58 random cases' barriers by over 0.1 eV: one down by 0.4 eV (53%), and four up by 8 to 14%. Another learned potential led DFT to a barrier over 0.1 eV lower in 2 of 27 (by 4 to 5%), and to such a deeper minimum in 1 of 28 (by 7% of its binding). Cells about twice as large moved 10 barriers by 0.05 eV on average (1.5% of their mean, but 45% of the smallest), and their binding energies by up to 7%, though the cases that depend most on the k-mesh weren't among them. In 4 cases VASP, on the same structures, differed by up to 0.02 eV in the barrier (at most 8%) and up to 0.13 eV in the binding energy (29% of that one)."], "members": [{"member": "O in place of one Te of the upper face", "note": "Another proposed path gave no reliable top, and could be lower.", "r²SCAN+rVV10": 4.22, "HSE06+rVV10": 4.04, "rev-vdW-DF2": 4.16, "RPBE": 4.11}, {"member": "no defect", "r²SCAN+rVV10": 3.5, "HSE06+rVV10": 3.26, "rev-vdW-DF2": 3.52, "RPBE": 3.51}, {"member": "one Mo vacancy", "note": "In r²SCAN+rVV10 the cell's moment is 5 μB at the upper landing and 1 at the top, so the barrier assumes that the spin changes freely on the way.", "r²SCAN+rVV10": 1.45, "HSE06+rVV10": 1.34, "rev-vdW-DF2": 1.3, "RPBE": 1.36}, {"member": "one Te vacancy in the upper face", "note": "On the way from below the atom meets a trap, out of which it has to climb about 3.8 eV in r²SCAN+rVV10, more than the barrier from that side.", "r²SCAN+rVV10": 3.96, "HSE06+rVV10": 3.63, "rev-vdW-DF2": 3.96, "RPBE": 4.01}, {"member": "two Te vacancies, one in each face and as close as they can be", "r²SCAN+rVV10": 1.73, "HSE06+rVV10": 1.29, "rev-vdW-DF2": 1.74, "RPBE": 1.84}], "agreement": {"margin": 0.1, "all methods": {"on_each_member's_sign": {"agree": 5, "disagree": 0}, "on_each_pair's_order": {"agree": 8, "disagree": 0, "too_close_to_tell": 2}}, "HSE06+rVV10 against r²SCAN+rVV10": {"on_each_member's_sign": {"agree": 5, "disagree": 0}, "on_each_pair's_order": {"agree": 9, "disagree": 0}, "mean_difference": -0.26, "mean_absolute_difference_as_percent_of_the_mean_size": 8.7, "mean_absolute_difference_in_changes_between_members_as_percent_of_their_mean_size": 10.4}, "rev-vdW-DF2 against r²SCAN+rVV10": {"on_each_member's_sign": {"agree": 5, "disagree": 0}, "on_each_pair's_order": {"agree": 10, "disagree": 0}, "mean_difference": -0.036, "mean_absolute_difference_as_percent_of_the_mean_size": 1.6, "mean_absolute_difference_in_changes_between_members_as_percent_of_their_mean_size": 5.3}, "RPBE against r²SCAN+rVV10": {"on_each_member's_sign": {"agree": 5, "disagree": 0}, "on_each_pair's_order": {"agree": 9, "disagree": 0}, "mean_difference": -0.006, "mean_absolute_difference_as_percent_of_the_mean_size": 2.5, "mean_absolute_difference_in_changes_between_members_as_percent_of_their_mean_size": 7.5}}}, {"quantity": "the atom's binding energy in the deepest minimum that was found at the opening with the sheet's atoms in their places, from the free atom (positive where it binds), in eV", "methods_and_checks": ["Plane-wave PAW DFT in our DFT code, on a neutral, free-standing sheet. r²SCAN+rVV10 (in TaS₂ and NbS₂, rev-vdW-DF2) relaxed the minima and paths, which the learned potential PET-MAD-S 1.6 proposed, and the other functionals are single points at its structures. The barriers are unchecked, as we found no measured one for a metal's passage through a known opening. Against related measurements, mostly on supported sheets or bulk crystals, r²SCAN+rVV10 missed two of our marks. Taking a top under the free atom's energy plus 0.3 eV as passable, it gave 4 of 5 reported outcomes (3 of them inferred with DFT's help), but not the only one that was blocked, Au at bilayer silica. For K on graphene it gave a binding 46% (0.46 eV) stronger, and a height just over 7% lower, than those on graphite, against marks of 25% and 7%. It met our marks on 6 bond lengths in graphene's holes (1.2% off on average; 4 are EXAFS fits of N-doped carbon powders) and on adatoms' sites and magnetism (5 of 6 right, but not Co's site). The search can miss a lower path or minimum. A second one, with other random starts and twice the effort, moved 5 of 58 random cases' barriers by over 0.1 eV: one down by 0.4 eV (53%), and four up by 8 to 14%. Another learned potential led DFT to a barrier over 0.1 eV lower in 2 of 27 (by 4 to 5%), and to such a deeper minimum in 1 of 28 (by 7% of its binding). Cells about twice as large moved 10 barriers by 0.05 eV on average (1.5% of their mean, but 45% of the smallest), and their binding energies by up to 7%, though the cases that depend most on the k-mesh weren't among them. In 4 cases VASP, on the same structures, differed by up to 0.02 eV in the barrier (at most 8%) and up to 0.13 eV in the binding energy (29% of that one)."], "members": [{"member": "O in place of one Te of the upper face", "note": "Another proposed path gave no reliable top, and could be lower.", "r²SCAN+rVV10": 1.89, "HSE06+rVV10": 2.04, "rev-vdW-DF2": 1.5, "RPBE": 1.17}, {"member": "no defect", "r²SCAN+rVV10": 1.11, "HSE06+rVV10": 1.17, "rev-vdW-DF2": 0.83, "RPBE": 0.53}, {"member": "one Mo vacancy", "r²SCAN+rVV10": 2.08, "HSE06+rVV10": 2.04, "rev-vdW-DF2": 1.77, "RPBE": 1.55}, {"member": "one Te vacancy in the upper face", "r²SCAN+rVV10": 2.33, "HSE06+rVV10": 2.52, "rev-vdW-DF2": 1.96, "RPBE": 1.74}, {"member": "two Te vacancies, one in each face and as close as they can be", "r²SCAN+rVV10": 2.09, "HSE06+rVV10": 2.24, "rev-vdW-DF2": 1.76, "RPBE": 1.53}], "agreement": {"margin": 0.1, "all methods": {"on_each_member's_sign": {"agree": 5, "disagree": 0}, "on_each_pair's_order": {"agree": 8, "disagree": 0, "too_close_to_tell": 2}}, "HSE06+rVV10 against r²SCAN+rVV10": {"on_each_member's_sign": {"agree": 5, "disagree": 0}, "on_each_pair's_order": {"agree": 8, "disagree": 0, "too_close_to_tell": 2}, "mean_difference": 0.102, "mean_absolute_difference_as_percent_of_the_mean_size": 6.2, "mean_absolute_difference_in_changes_between_members_as_percent_of_their_mean_size": 20.8}, "rev-vdW-DF2 against r²SCAN+rVV10": {"on_each_member's_sign": {"agree": 5, "disagree": 0}, "on_each_pair's_order": {"agree": 9, "disagree": 0}, "mean_difference": -0.336, "mean_absolute_difference_as_percent_of_the_mean_size": 17.7, "mean_absolute_difference_in_changes_between_members_as_percent_of_their_mean_size": 10.6}, "RPBE against r²SCAN+rVV10": {"on_each_member's_sign": {"agree": 5, "disagree": 0}, "on_each_pair's_order": {"agree": 9, "disagree": 0}, "mean_difference": -0.596, "mean_absolute_difference_as_percent_of_the_mean_size": 31.4, "mean_absolute_difference_in_changes_between_members_as_percent_of_their_mean_size": 15.5}}}]}